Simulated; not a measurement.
{"formula": "Ba3In2MoO9", "space_group": "P-3m1", "property": "electronic permittivity and Born charges", "method": {"name": "HSE06 perturbation theory, with the ions held, on the structure from r²SCAN", "program": "dft", "known_error": "In our tests of HSE06 on 19 crystals without moments, the electronic permittivity was typically 2% from the measured one, and at worst 35% too low."}, "notes": ["The indices and the reflectance, at normal incidence, hold well below the gap and above the vibrations, and the polarisability is by Clausius and Mossotti's relation. A single permittivity is a mean over directions, and the single index and the reflectance follow from the mean electronic permittivity. The principal indices are listed lowest first, and the birefringence is their spread.", "Tensors have x along a and y in the plane of a and b, and a Born tensor is that of the atom at its site's listed position, with a row for each direction of the field. An element's sites are numbered in the structure's order.", "The structure's stability wasn't tested in HSE06.", "The remaining notes are on the crystal's structure and ground state.", "The gap in r²SCAN is typically 20 to 30% too narrow, by our tests."], "caution": "The crystal's structure or ground state is in some doubt; see the notes after the results.", "structure": {"cell": {"a": 5.888, "c": 7.204}, "sites": [["Ba", "1a", 0, 0, 0], ["Ba", "2d", "1/3", "2/3", 0.3145], ["In", "2d", "1/3", "2/3", 0.8326], ["Mo", "1b", 0, 0, 0.5], ["O", "3e", 0.5, 0, 0], ["O", "6i", 0.1552, 0.8448, 0.6521]], "relaxed_in": "r²SCAN", "starting_structure": "a calculated one from the Materials Project"}, "values": {"electronic_permittivity": 4.48, "refractive_index": 2.12, "principal_refractive_indices": [2.113, 2.113, 2.122], "birefringence": 0.008, "reflectance_below_the_gap": 0.128, "electronic_polarisability_Å3_per_formula_unit": 27.7, "electronic_permittivity_tensor": [[4.47, 0, 0], [0, 4.47, 0], [0, 0, 4.5]], "born_charges_e": [{"site": "Ba1", "mean": 2.76, "tensor": [[2.57, 0, 0], [0, 2.57, 0], [0, 0, 3.16]]}, {"site": "Ba2", "mean": 2.77, "tensor": [[2.83, 0, 0], [0, 2.83, 0], [0, 0, 2.65]]}, {"site": "In", "mean": 4.0, "tensor": [[3.97, 0, 0], [0, 3.97, 0], [0, 0, 4.06]]}, {"site": "Mo", "mean": 7.77, "tensor": [[7.89, 0, 0], [0, 7.89, 0], [0, 0, 7.51]]}, {"site": "O1", "mean": -2.47, "tensor": [[-2.19, 0, 0], [0, -2.62, -0.14], [0, -0.35, -2.59]]}, {"site": "O2", "mean": -2.78, "tensor": [[-3.32, 0.89, -1.28], [0.89, -2.29, 0.74], [-1.21, 0.7, -2.72]]}]}, "ground_state": {"method": "r²SCAN", "program": "dft", "energy_above_hull_meV_per_atom": 8, "magnetic_order": "none"}, "notes_on_the_results": {"notes": ["The remaining notes are on the crystal's structure and ground state.", "The crystal lies 8 meV per atom above another structure of this formula, one built by analogy with a form of Ba₃In₂WO₉, in space group Immm."]}, "run_times": {"this_property": ["HSE06 single point (15 atoms, 18 k-points): 14 s on 16 vCPUs (Intel Xeon).", "HSE06 DFPT permittivity and Born charges with their ground state (15 atoms, 18 k-points, further k-points of its own for the field's response): 93 s on 16 vCPUs (Intel Xeon).", "Together these used 29 vCPU-minutes."]}}